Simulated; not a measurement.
{"formula": "Sr3B6O11F2", "space_group": "P2_1", "property": "point defect", "of": {"defect": "Sr vacancy", "site": ["Sr", "2a", 0.4354, 0.6391, 0.4683]}, "method": {"name": "HSE06 supercell at one k-point, with the atoms held where r²SCAN left them after a search in PBEsol, and corrected for its size", "program": "VASP 6.6.1, with our DFT code for the band gap and the permittivities, and pydefect 0.10.1 for the correction", "known_error": "This sort of defect wasn't checked systematically, but donors' levels deeper than 0.1 eV were 0.3 eV from measured ones on average, and anion vacancies' 0.5 eV; it binds localised holes less deeply than our study in r²SCAN, by up to 2 eV in the widest gaps."}, "notes": ["Only the nearest neighbours are listed, so longer bonds may be left out.", "The remaining notes are on the crystal's structure and ground state.", "The gap in r²SCAN is typically 20 to 30% too narrow, by our tests."], "caution": "Some of these results are doubtful; see the notes after them.", "structure": {"cell": {"a": 6.386, "b": 8.251, "c": 9.391, "beta": 101.55}, "sites": [["Sr", "2a", 0.0192, 0, 0.2369], ["Sr", "2a", 0.4354, 0.6391, 0.4683], ["Sr", "2a", 0.4536, 0.1555, 0.9474], ["B", "2a", 0.0094, 0.3154, 0.4439], ["B", "2a", 0.0698, 0.6382, 0.1436], ["B", "2a", 0.1044, 0.8607, 0.9369], ["B", "2a", 0.1078, 0.0988, 0.6272], ["B", "2a", 0.27, 0.3782, 0.2101], ["B", "2a", 0.3289, 0.8543, 0.7334], ["O", "2a", 0.0135, 0.1935, 0.7277], ["O", "2a", 0.0518, 0.4772, 0.4487], ["O", "2a", 0.0779, 0.0367, 0.9571], ["O", "2a", 0.0881, 0.292, 0.1628], ["O", "2a", 0.136, 0.7843, 0.079], ["O", "2a", 0.1622, 0.2111, 0.5148], ["O", "2a", 0.1809, 0.7518, 0.6281], ["O", "2a", 0.2726, 0.5435, 0.2003], ["O", "2a", 0.2959, 0.8265, 0.8785], ["O", "2a", 0.3075, 0.0237, 0.692], ["O", "2a", 0.4518, 0.295, 0.2727], ["F", "2a", 0.3357, 0.4404, 0.9021], ["F", "2a", 0.3722, 0.9209, 0.3884]], "relaxed_in": "r²SCAN", "starting_structure": "a measured one from the Crystallography Open Database"}, "values": {"host_band_gap_eV": 7.24, "stable_charges": null, "transition_levels": [{"charges": "+1/0", "above_valence_band_eV": null, "below_conduction_band_eV": null}, {"charges": "0/-1", "above_valence_band_eV": null, "below_conduction_band_eV": null}, {"charges": "-1/-2", "above_valence_band_eV": 1.31, "below_conduction_band_eV": 5.94}]}, "ground_state": {"method": "r²SCAN", "program": "our DFT code", "energy_above_hull_meV_per_atom": 0, "magnetic_order": "none"}, "notes_on_the_results": {"notes": ["Charges from +2 to −2 were calculated, in a supercell of 88 atoms whose images lie 10.2 Å apart. There, at one mean-value k-point, away from Γ, VASP relaxed 51 defect structures with PBEsol, and then, with r²SCAN, the best at each charge that the defect held. A relaxation stops, often at its first step in the second functional, once it is predicted to gain under 4 meV more in the first or 8 meV in the second, and that gain is counted. One that runs out of steps may have up to 50 meV left. The size correction (after Kumagai and Oba) uses a static permittivity of 7.3 to 8.6 by axis. Of three sites it is on the one that is lowest at a charge of −2, by 0.09 and 0.09 eV in PBEsol. Its other charges were started only there, and on another site its levels may differ.", "VASP then ran HSE06 on five of the defect's structures and on the perfect cell, with the atoms held. Those are the states that were stable in r²SCAN or might become so, and the hybrid hasn't tested any other charge. The valence-band top is the perfect cell's highest level, moved by r²SCAN's step from its k-point to the true top, and the gap of 7.2 eV is HSE06's by our DFT code.", "The study in r²SCAN has these doubts. The closed shell at a charge of 0 came out unstable beside a stable open one, from whose structure it wasn't started. So a lower form or spin of it may have been missed, and its energy and levels aren't settled. By this method a hole also traps itself in the perfect crystal, by 1.10 eV, so no more than the rest of its depth binds it to the defect. The hybrid ran only on its structures, so a level beside a charge of 0 isn't settled here either.", "As the Fermi level rises through the gap, the defect's charge seems to go from +1 to 0, then −1, then −2. (+1/0) isn't settled, and came out 0.77 eV above the valence-band top and 6.48 eV below the conduction-band bottom. (0/−1) isn't settled, and came out 1.17 eV above the valence-band top and 6.07 eV below the conduction-band bottom. (−1/−2) lies 1.31 eV above the valence-band top and 5.94 eV below the conduction-band bottom.", "Counting from the valence-band top, the study from r²SCAN's energies, in the same gap, has (+2/+1) at 0.22 eV; (+1/−1) unsettled at 0.46 eV; (−1/−2) at 2.30 eV. That study's energy at a charge of −1 isn't plain r²SCAN's, whose self-interaction tends to spread a carrier. The trapped hole's energy is taken from its orbital, as calculated in the same structure without that carrier. Not all of that study's levels are settled.", "At a charge of −2, its 2 nearest F (at first 2.44 Å away) move about 0.4 Å outwards, and its 6 nearest O (at first 2.60 to 2.76 Å away) move about 0.05 Å outwards. At a charge of −1, with one unpaired electron and 56% of the atoms' spin on one O, its 2 nearest F (at first 2.44 Å away) move about 0.35 Å outwards, and its 6 nearest O (at first 2.60 to 2.76 Å away) move about 0.05 Å outwards. At a charge of 0, its 2 nearest F (at first 2.44 Å away) move about 0.5 Å outwards, and its 6 nearest O (at first 2.60 to 2.76 Å away) move by up to 0.2 Å outwards and 0.3 Å inwards, and two O have formed a bond of 1.48 Å. At a charge of +1, with one unpaired electron and 77% of the atoms' spin on one O, one O atom nearby moves 3.1 Å, into the empty site, and then has 1 O at 1.36 Å.", "At a charge of +2, HSE06 leaves a force of 1.2 eV/Å, net of any in the perfect cell, on an atom of a localised state that misses being stable by 0.01 eV, so that state might gain up to some tenths of an eV by relaxing. With self-interaction taken out, the study in r²SCAN traps a hole 2.30 eV from the valence-band top, at a charge of −1. Methods can differ by half an eV or more on such a carrier, even on one structure.", "At a charge of +2 at least one starting structure didn't settle, or rearranged the whole cell, and is left out. At a charge of 0 or above, the vacancy's holes can bond the anions around it in many ways. So further starting structures brought those anions together, or moved one towards the empty site. The most promising new structures, if any, were also relaxed in r²SCAN, and count where it finds them clearly lower. A still lower one isn't ruled out.", "HSE06 often makes so wide a gap too narrow, by a few tenths of an eV or, in the widest, by over 2 eV, so levels may lie further from one edge or both than is given, and one just inside the true gap may be missed."]}, "run_times": {"this_property": ["Our DFT code, r²SCAN single point (44 atoms, 24 k-points): 37 s on 4 vCPUs (Intel Xeon 6975P-C).", "Our DFT code, HSE06 single point (44 atoms, 12 k-points): 64 s on 16 vCPUs (AMD EPYC).", "Our DFT code, r²SCAN single point with band energies (44 atoms, 36 k-points, bands at 4 k-points): 10 s on 16 vCPUs (AMD EPYC).", "Our DFT code, r²SCAN DFPT Γ-point phonons, permittivity and Born charges with their ground state (44 atoms, 24 k-points, further k-points of its own for the field's response): 3.6 min on 16 vCPUs (AMD EPYC).", "pydefect, finite-size charge corrections, 43 runs: 1 to 4 s each on 4 vCPUs, summing to 1.7 min.", "Its runs, timed or not, include those on the perfect crystal, and the semilocal search for the defect's structures."]}}